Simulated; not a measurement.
{"formula": "NbFe2", "space_group": "P6_3/mmc", "property": "relaxed structure and ground state", "method": {"name": "vdW-DF3-opt2", "program": "VASP 6.6.1", "in_general": "The crystal is relaxed with density functional theory in VASP, a plane-wave PAW code, using vdW-DF3-opt2, a nonlocal van der Waals functional, with spin. DFT starts from a learned potential's guess (PET-MAD or PET-OMat) where that lies near the starting structure, and from the starting structure too where the guess goes far. A few collinear magnetic orders are tried wherever a moment survives, and the relaxation keeps the starting symmetry unless such an order lowers it. All this is at 0 K, for perfectly ordered crystals, without zero-point energy, spin–orbit coupling or a Hubbard U. VASP gives the energies, forces and stresses, and our own optimiser moves the atoms and the cell, with the stress corrected for the finite cutoff.", "caveats": ["This functional's exchange is a GGA's, which makes a magnetic insulator's gap far too narrow, or closes it. In our test rev-vdW-DF2 gave NiCl₂ 1.0 eV, where HSE06 gave 4.2."]}, "notes": ["This functional's exchange is a GGA's, which makes a magnetic insulator's gap far too narrow, or closes it. In our test rev-vdW-DF2 gave NiCl₂ 1.0 eV, where HSE06 gave 4.2."], "values": {"volume_Å3_per_atom": 12.57, "density_g_per_cm3": 9.01, "formation_energy_eV_per_atom": -0.184, "band_gap_eV": 0.0, "magnetic_order": "ferrimagnetic", "net_spin_moment_μB_per_formula_unit": 0.41, "largest_atomic_spin_moment_μB": 1.05}, "structure": {"cell": {"a": 4.728, "c": 7.792}, "sites": [["Nb", "4f", "1/3", "2/3", 0.0662], ["Fe", "2a", 0, 0, 0], ["Fe", "6h", 0.8292, 0.6584, 0.25]], "relaxed_in": "vdW-DF3-opt2", "starting_structure": "a calculated one from the Materials Project", "before_relaxation": {"space_group": "P6_3/mmc", "cell": {"a": 4.777, "c": 8.078}, "sites": [["Nb", "4f", "1/3", "2/3", 0.0669], ["Fe", "2a", 0, 0, 0], ["Fe", "6h", 0.8297, 0.6594, 0.25]]}}, "notes_on_the_results": {"notes": ["Relaxed NbFe₂: space group P6_3/mmc, 12 atoms in the primitive cell, 12.57 Å³ per atom, 9.01 g/cm³", "Neighbours: Nb has 12 Fe (6 at 2.76, 3 at 2.78 and 3 at 2.80 Å) and 4 Nb (1 at 2.86 and 3 at 2.92 Å). Fe1 has 6 Fe at 2.40 Å and 6 Nb at 2.78 Å [icosahedron]. Fe2 has 6 Fe (2 at 2.30, 2 at 2.40 and 2 at 2.42 Å) and 6 Nb (4 at 2.76 and 2 at 2.80 Å) [icosahedron].", "Formation energy: −0.184 eV per atom, from bcc Nb (space group Im-3m) and ferromagnetic bcc Fe (space group Im-3m).", "Magnetism: ferrimagnetic, with a net moment of 0.41 μB per formula unit (μ₀M = 0.128 T). Spins are parallel out to 2.30 Å, and opposed in all of the Fe1–Fe2 pairs at 2.40 Å and in none of the Fe2–Fe2 pairs at 2.42 Å. The moments within atomic spheres, whose radii are about 0.4 of each atom's shortest bond and so grow with it, are Nb −0.10, Fe1 −1.05, Fe2 0.72 μB.", "This is the lowest state found from 29 collinear starts (one more did not converge). On the structure relaxed from parallel spins, rougher runs with fewer k-points give the states these energies in meV per Fe, by the share of pairs that are opposed: this order (all of Fe1–Fe2 at 2.40 Å, none of Fe2–Fe2 at 4.10 Å and none at 4.14 Å), 0; none of Fe2–Fe2 at 4.10 Å and all at 4.14 Å (1.0 μB on only 3/4 of the Fe), +5.7; 1/3 of Fe1–Fe2 at 2.40 Å, 2/3 of Fe2–Fe2 at 4.10 Å and 2/3 at 4.14 Å, +7.7. Some spins of a parallel start turned over by themselves, so there is no relaxed parallel state to compare with. The list leaves out further states, from +8.2 up.", "Band gap (vdW-DF3-opt2): none, so it is a metal. The density of states at the Fermi level, averaged over about 0.1 eV, is 0.94 per eV per atom. Its spin polarisation is 12%, in favour of the majority spin."]}, "run_times": {"this_calculation": ["VASP, vdW-DF3-opt2 single point, 34 runs (12 atoms): from 2.8 min (196 k-points, light settings) to 46 min (405 k-points, spin-polarised) on 16 vCPUs, summing to 6.4 h.", "VASP, vdW-DF3-opt2 single point, 4 runs (24 atoms, spin-polarised): from 23 min to 3.5 h (both of those: 96 k-points, light settings) on 32 vCPUs (AMD EPYC), summing to 7.9 h.", "The learned potential PET-OMat, finite-difference Hessian to precondition DFT's relaxation, 11 runs: from 9 s (12 atoms) to 13 s (24 atoms) on 4 vCPUs (AMD EPYC), summing to 2.1 min.", "VASP, vdW-DF3-opt2 relaxation, 8 runs (12 atoms, spin-polarised): from 23 min (196 k-points, 4 steps) to 4.2 h (196 k-points, 10 steps) on 16 vCPUs, summing to 8.6 h.", "VASP, vdW-DF3-opt2 single point, with its SCF unconverged, 2 runs (24 atoms, 96 k-points, spin-polarised, light settings): 1.7 to 2.2 h each on 32 vCPUs (AMD EPYC).", "VASP, check of an input that wasn't run, unfinished: 2 s on 32 vCPUs (AMD EPYC).", "VASP, check of an input that wasn't run, unfinished, 2 runs: 1 to 2 s each on 16 vCPUs.", "VASP, vdW-DF3-opt2 relaxation, with its SCF unconverged, 4 runs (12 atoms, spin-polarised): from 52 min (196 k-points) to 4.8 h (144 k-points) on 16 vCPUs, summing to 11 h.", "VASP, vdW-DF3-opt2 relaxation, unfinished (24 atoms, 72 k-points, spin-polarised): 10 h on 32 vCPUs (Intel Xeon).", "VASP, vdW-DF3-opt2 single point with band energies (12 atoms, 405 k-points, bands at 88 k-points, spin-polarised): 14 min on 16 vCPUs (AMD EPYC).", "Together these used 1126 vCPU-hours."]}}